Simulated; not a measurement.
{"formula": "BaCeO3", "space_group": "R-3c", "property": "effective masses", "method": {"name": "r²SCAN without spin–orbit coupling or phonons, as the bare bands' conductivity masses, averaged over each edge's carriers at 300 K", "program": "The DFT code and BoltzTraP2 26.3.1"}, "notes": ["A carrier's mass is the harmonic mean over directions.", "The distance to the next band is the least at one k-point, among the states within 0.1 eV of the edge.", "Spin–orbit coupling splits a degenerate valence top, and can make the holes' density-of-states mass lighter.", "Values are capped at 50 mₑ. A heavier mass is only rough, and the interpolation's noise can make it far too light.", "The remaining notes are on the crystal's structure and ground state.", "The gap in r²SCAN is typically 20 to 30% too narrow, by our tests."], "caution": "Some of these results are doubtful; see the notes after them.", "values": {"electron_mass_mₑ": "over 50", "electron_masses_by_direction_mₑ": {"in the ab plane": "over 50", "along c": "over 50"}, "electron_density_of_states_mass_mₑ": "over 50", "conduction_bottom_at": "Γ", "distance_to_the_next_conduction_band_eV": 0.0, "hole_mass_mₑ": 1.7, "hole_masses_by_direction_mₑ": {"in the ab plane": 1.8, "along c": 1.5}, "hole_density_of_states_mass_mₑ": 3.0, "effective_density_of_valence_states_at_300_K_per_cm3": 1.3e+20, "valence_top_at": "Γ", "distance_to_the_next_valence_band_eV": 0.0}, "structure": {"cell": {"a": 6.273, "c": 15.116}, "sites": [["Ba", "6a", 0, 0, 0.25], ["Ce", "6b", 0, 0, 0], ["O", "18e", 0.4289, 0, 0.25]], "relaxed_in": "r²SCAN", "starting_structure": "a calculated one from the Materials Project"}, "ground_state": {"method": "r²SCAN", "program": "dft", "energy_above_hull_meV_per_atom": 0, "magnetic_order": "none"}, "notes_on_the_results": {"notes": ["Electrons, whose edge lies at Γ: 290 mₑ in the ab plane and 100 along c, with a harmonic mean of 180. Their density-of-states mass, with all bands and valleys, is 52 mₑ. At the edge's own wavevector, the next band lies 0.06 eV higher. Among the states within 0.1 eV of the edge, that vertical distance falls to zero.", "Two bands meet at the valence top.", "The conduction band may be cerium's 4f, which r²SCAN misplaces."], "on_the_method": {"known_error": "We have no test on bands as narrow as its electrons', whose masses depend strongly on the functional, and whose real carriers often hop as small polarons."}}, "run_times": {"this_property": ["r²SCAN single point with band energies, 2 runs (10 atoms, 4×4×4 k-mesh): 11 s (bands at 16 k-points) and 13 s (bands at 44 k-points) on 4 vCPUs (AMD EPYC).", "r²SCAN single point with band energies, 4 runs (10 atoms, 4×4×4 k-mesh): from 11 s (bands at 269 k-points) to 12 s (bands at 320 k-points) on 16 vCPUs (AMD EPYC), summing to 45 s.", "BoltzTraP2, band interpolation and Boltzmann transport (10 atoms, 14 bands, 558 irreducible k-points): 27 s on 4 vCPUs (Intel Xeon).", "Together these used 15 vCPU-minutes."]}}